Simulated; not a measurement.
{"material": "amorphous Si₆₀Bi₂₅Hf₁₅ oxide", "family": "optical oxide films and glasses", "design": {"base": "Si", "second": "Bi", "second_percent": 25, "third": "Hf", "third_percent": 15, "fourth": null, "fourth_percent": 0}, "nominal_atomic_percent": {"Bi": 8.7, "Hf": 5.22, "O": 65.22, "Si": 20.87}, "method": "One cell of this glass, which learned potentials quenched from the melt and DFT then relaxed. One cell's values scatter about the glass's. Springs kept the hot anions from pairing. So fast a quench leaves more disorder than a real glass has, and the composition may really crystallise or unmix. VASP then calculated the cells in r²SCAN+rVV10 at one k-point, without spin. A cell counts as relaxed if no force is over 0.15 eV/Å. A learned potential proposes how the ions follow a strain or a field, and directions in which it slides are pinned. That can leave one cell's modulus a fifth too high. The moduli are Voigt's averages, an upper bound. Neighbours are counted within 1.32 times the cation's usual distance to its three nearest anions, and their means are over the cations. The mean bond length averages each kind of bond's median. The formation energy is from the elements' crystals and molecules, whose runs had their own cutoff and k-meshes, with no correction. The electrons' responses are plain r²SCAN's. The spectrum is of independent electrons on a finer mesh, with the empty bands raised by HSE06's shift. Tauc's line is fitted where α is 30,000 to 200,000 per cm, and no gap is given where it ends well below the cells' lowest transitions. The index is at 633 nm, from ε∞ in a finite field, with that spectrum's dispersion.", "check_against_measurements": {"summary": "Against measurements on dense films and bulk glasses of oxides and oxynitrides, this method's mean error, and its root-mean-square error in a change, were: density 1% low and 5% (45 cases); Young's modulus 18% low and 21% (29 cases); index 1% high and 3% (34 cases); dielectric constant κ 3% low and 37% (76 cases); Tauc gap 13% low and 23% (31 cases, and 1 with no value). Over amorphous materials of all sorts, they were 1% high and 2% for 50 bond lengths, and 1% high and 13% for 53 coordination numbers. No formation energy or thermal conductivity was compared.", "properties": {"density": {"bar": "met", "least_change_taken_as_resolved": "12%"}, "Young's modulus": {"bar": "missed, with an error in a change of 21% (23% among films), against a bar of 11% and 64% for predicting no change", "least_change_taken_as_resolved": "26%"}, "refractive index": {"bar": "missed, with an error in a change of 4.1% among films, against a bar of 3.5% and 19% for predicting no change", "least_change_taken_as_resolved": "7%"}, "dielectric constant κ": {"bar": "missed, with an error in a change of 37% (45% among films), against a bar of 15% and 90% for predicting no change", "least_change_taken_as_resolved": "57%"}, "Tauc gap": {"bar": "missed, with an error in a change of 23%, against a bar of 9% and 39% for predicting no change", "least_change_taken_as_resolved": "26%"}, "mean bond length": {"bar": "missed, with an error in a change of 2.7% among films, against a bar of 2% and 22% for predicting no change", "least_change_taken_as_resolved": "4%"}, "mean coordination number": {"bar": "missed, with an error in a change of 13% (15% among films), against a bar of 10% and 69% for predicting no change", "least_change_taken_as_resolved": "17%"}}}, "atoms_in_the_cell": {"Bi": 8, "Hf": 5, "O": 64, "Si": 21}, "density_g_per_cm3": 4.651, "youngs_modulus_gpa": 57.668, "mean_coordination": 4.471, "mean_bond_length_angstrom": 1.866, "formation_energy_ev_per_atom": -2.719, "bulk_modulus_gpa": 41.936, "shear_modulus_gpa": 22.689, "failures": [], "structure_from_the_learned_potential": {"cubic_cell_side_angstrom": 11.497, "positions_angstrom": {"Bi": [[0.931, 9.344, 6.716], [0.052, 10.874, 2.168], [0.872, 7.675, 3.459], [6.621, 9.688, 9.104], [7.682, 2.991, 4.926], [7.681, 0.396, 1.069], [6.392, 4.611, 1.38], [3.075, 2.188, 2.006]], "Hf": [[10.839, 1.504, 5.957], [2.57, 2.927, 5.288], [5.36, 0.077, 4.146], [3.718, 7.487, 7.273], [2.281, 8.801, 0.259]], "O": [[11.312, 4.133, 10.086], [4.344, 3.859, 0.64], [9.177, 2.397, 6.268], [3.591, 10.967, 4.719], [1.044, 1.809, 10.574], [1.014, 8.056, 10.468], [10.489, 6.648, 9.665], [0.966, 10.796, 0.164], [6.567, 7.136, 4.591], [10.491, 1.314, 4.008], [6.746, 6.149, 11.492], [6.158, 9.784, 4.236], [4.428, 2.057, 10.342], [2.162, 4.85, 5.727], [8.048, 5.149, 5.841], [3.983, 2.157, 3.896], [10.623, 8.402, 2.46], [4.98, 7.301, 9.031], [6.226, 0.024, 10.241], [8.977, 10.256, 1.681], [8.466, 10.574, 8.66], [3.305, 7.322, 1.07], [5.081, 4.576, 9.673], [10.864, 8.414, 5.597], [1.647, 9.145, 2.08], [10.918, 1.323, 1.388], [3.856, 2.366, 6.656], [8.534, 1.954, 2.326], [3.016, 9.189, 8.208], [1.545, 1.12, 5.381], [10.604, 11.4, 7.229], [10.728, 9.2, 8.842], [5.088, 5.802, 2.401], [6.088, 1.07, 5.687], [6.006, 0.557, 2.339], [7.018, 5.757, 8.272], [9.459, 4.721, 8.224], [1.07, 10.168, 4.653], [5.963, 1.77, 8.232], [1.115, 3.715, 0.85], [0.445, 3.22, 6.24], [10.652, 3.629, 2.684], [10.119, 8.674, 11.377], [1.932, 0.416, 2.86], [2.522, 3.905, 10.165], [1.771, 3.439, 3.244], [4.455, 5.62, 7.31], [6.208, 3.524, 6.303], [4.299, 7.999, 3.515], [11.076, 5.751, 5.579], [4.175, 11.485, 8.661], [9.143, 6.948, 4.382], [4.911, 8.422, 6.084], [3.501, 9.953, 10.704], [7.304, 8.76, 10.797], [1.975, 7.591, 6.307], [0.664, 5.822, 2.397], [7.575, 4.943, 3.37], [9.146, 7.008, 7.065], [10.62, 0.129, 9.862], [8.26, 7.662, 1.461], [1.625, 11.162, 9.202], [0.554, 5.33, 7.927], [5.717, 8.207, 1.337]], "Si": [[10.069, 7.048, 5.707], [10.943, 8.141, 10.103], [8.354, 5.612, 7.419], [10.044, 10.722, 8.619], [10.142, 2.075, 2.573], [5.409, 5.784, 8.613], [4.575, 7.288, 2.059], [9.472, 8.713, 1.388], [0.689, 4.866, 6.374], [1.092, 3.408, 10.757], [5.212, 0.989, 9.422], [5.455, 2.188, 6.752], [0.625, 4.247, 2.327], [3.086, 10.425, 9.217], [7.77, 6.105, 4.444], [4.091, 3.653, 10.549], [5.496, 8.355, 4.592], [10.82, 5.218, 8.986], [0.658, 0.257, 10.378], [2.088, 11.396, 4.411], [6.97, 7.68, 0.451]]}}, "structure_relaxed_by_dft": {"cubic_cell_side_angstrom": 11.426, "positions_angstrom": {"Bi": [[0.921, 9.328, 6.71], [0.017, 10.786, 2.193], [0.937, 7.654, 3.509], [6.516, 9.567, 9.067], [7.66, 2.99, 4.884], [7.657, 0.425, 1.002], [6.343, 4.529, 1.396], [3.09, 2.128, 1.926]], "Hf": [[10.807, 1.483, 5.901], [2.575, 2.925, 5.226], [5.32, 0.144, 4.074], [3.68, 7.434, 7.228], [2.257, 8.77, 0.275]], "O": [[11.208, 4.081, 10.024], [4.261, 3.803, 0.658], [9.167, 2.397, 6.23], [3.589, 10.877, 4.686], [1.035, 1.778, 10.524], [1.015, 7.99, 10.404], [10.393, 6.595, 9.614], [0.936, 10.686, 0.159], [6.518, 7.12, 4.525], [10.437, 1.28, 3.956], [6.721, 6.071, 0.008], [6.099, 9.763, 4.179], [4.377, 2.03, 10.267], [2.178, 4.854, 5.66], [8.004, 5.152, 5.777], [4.013, 2.094, 3.846], [10.602, 8.393, 2.455], [4.957, 7.284, 9.011], [6.183, 0.009, 10.214], [8.898, 10.198, 1.694], [8.37, 10.458, 8.551], [3.252, 7.258, 1.069], [5.07, 4.55, 9.663], [10.804, 8.395, 5.557], [1.681, 9.14, 2.112], [10.764, 1.295, 1.321], [3.85, 2.352, 6.608], [8.441, 2.0, 2.334], [2.977, 9.114, 8.171], [1.561, 1.113, 5.364], [10.546, 11.311, 7.167], [10.665, 9.134, 8.777], [4.994, 5.704, 2.433], [6.098, 1.105, 5.622], [5.931, 0.575, 2.231], [6.982, 5.744, 8.237], [9.396, 4.679, 8.144], [1.048, 10.112, 4.629], [5.962, 1.758, 8.189], [1.128, 3.683, 0.849], [0.475, 3.21, 6.179], [10.622, 3.603, 2.69], [10.041, 8.624, 11.314], [1.91, 0.42, 2.841], [2.487, 3.889, 10.068], [1.82, 3.402, 3.22], [4.413, 5.573, 7.311], [6.191, 3.551, 6.285], [4.22, 7.937, 3.525], [11.006, 5.729, 5.535], [4.172, 11.392, 8.576], [9.093, 6.944, 4.323], [4.903, 8.386, 6.075], [3.497, 9.916, 10.653], [7.265, 8.696, 10.777], [1.95, 7.543, 6.246], [0.719, 5.798, 2.418], [7.547, 4.924, 3.305], [9.085, 6.999, 7.021], [10.511, 0.122, 9.797], [8.222, 7.581, 1.504], [1.604, 11.101, 9.13], [0.563, 5.306, 7.882], [5.676, 8.1, 1.379]], "Si": [[10.003, 7.033, 5.66], [10.869, 8.082, 10.049], [8.298, 5.595, 7.359], [9.945, 10.64, 8.55], [10.062, 2.069, 2.537], [5.381, 5.758, 8.601], [4.506, 7.198, 2.079], [9.412, 8.656, 1.407], [0.707, 4.857, 6.323], [1.072, 3.377, 10.688], [5.191, 0.971, 9.362], [5.452, 2.2, 6.714], [0.666, 4.226, 2.331], [3.063, 10.366, 9.161], [7.724, 6.097, 4.376], [4.043, 3.623, 10.483], [5.444, 8.338, 4.56], [10.743, 5.177, 8.925], [0.622, 0.237, 10.318], [2.09, 11.323, 4.383], [6.935, 7.598, 0.489]]}}, "run_times": ["melt and quench on the learned potential PET-MAD-S 1.6 (with VASP's single points, to correct its pressure), 6 runs (98 to 103 atoms): 6,317 to 7,319 s each on 4 vCPUs (AMD EPYC).", "r²SCAN+rVV10 relaxation in VASP, 6 runs (98 to 103 atoms): 329 to 773 s each on 16 vCPUs (AMD EPYC, Intel Xeon).", "r²SCAN response to a field in VASP, 4 runs (98 to 103 atoms): 729 to 2,046 s each on 16 vCPUs (AMD EPYC, Intel Xeon).", "r²SCAN response to a field in VASP (again, by damped steps, as the Born charges had missed their sum rule), 4 runs (98 to 103 atoms): 1,041 to 1,509 s each on 16 vCPUs (AMD EPYC, Intel Xeon).", "r²SCAN+rVV10 force constants in VASP, 4 runs (98 to 103 atoms): 392 to 1,112 s each on 16 vCPUs (AMD EPYC, Intel Xeon).", "r²SCAN+rVV10 elastic constants in VASP, 6 runs (98 to 103 atoms): 666 to 1,280 s each on 16 vCPUs (AMD EPYC, Intel Xeon).", "HSE06 levels in VASP, 4 runs (98 to 103 atoms): 174 to 224 s each on 16 vCPUs (AMD EPYC).", "r²SCAN optical spectrum in VASP, 4 runs (98 to 103 atoms): 428 to 828 s each on 16 vCPUs (AMD EPYC)."]}